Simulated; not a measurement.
{"film": "amorphous In–Ga oxide (In:Ga = 3:1)", "defect": "one added H", "series": "Added H atoms in amorphous In–Ga oxide (In:Ga = 3:1), from site to site", "method": "Plane-wave PAW DFT in our DFT code, at the one k-point (¼, ¼, ¼) and at the film's own fixed lattice. r²SCAN found the structures, with the middle of a smooth cutoff at 330 eV in the searches and then at 540 eV. HSE06, DD-PBE0 and HISS are single points at those structures, at 510 eV. DD-PBE0 has 1/ε∞ = 0.255 of exact exchange, by the film's calculated ε∞, and HISS is a double range-separated hybrid. An even number of electrons was relaxed without spin, and then tested for a lower magnetic state in r²SCAN, but in the hybrids only at saddles with a narrow gap. \"HSE06, relaxed\" is no single point, but has each structure converged again in HSE06. At each charge DFT relaxed starting structures about the site, and for a full shell that stayed there a learned potential proposed more. The lowest form at the site was taken, which needn't be the lowest in the cell. Where hops were searched, it then settled, step by step, into any lower minimum that it reaches with its electrons kept, either over less than 0.2 eV or, if that minimum is no hop away, by a way no higher than its lowest hop. Values are for the settled form unless they say otherwise. H was searched throughout one sphere, of radius 3.5 Å about an O, so its forms lie at different places. At +1 it's a hydroxyl. At −1 it was searched as H⁻ on metal, and separately as a hydroxyl beside two electrons that metals trap within 4.2 Å of the H, and a level takes the lower of those in each method unless it says otherwise. That second search mostly began by drawing two metals together as the O between them made way. It had no learned potential, hops or settling, so how fast its form arises is unknown, and charge 0 wasn't started from it. A hop moves an O or H by over 1.5 Å to another site, or changes what an H is bonded to. It keeps any trapped electrons at every minimum and saddle on its way, and in r²SCAN has a barrier back of at least 0.15 eV. Its barrier is r²SCAN's highest saddle over the start, with no zero-point energy or correction for images. Where it has several, those within 0.1 eV of that one were tested too, and some lower ones, as where its prefactor is large. Its rate adds the waiting time over any of them that lengthens the wait by a quarter or more in some method. An untested one may still be the slowest. A rate is along that one way, and counts no time in any minimum but the start. A hop's end may fall further. A single hop may be undone, so these aren't the activation energies of diffusion. Climbing-image nudged elastic bands (NEBs) ran towards the likeliest neighbouring minima. A saddle was sought at each hump, and any that converged was relaxed down both sides, until saddles, or NEBs with no hump, joined the two ends, or a few rounds had run. The lowest hops found are given, with each sort of end in turn. Rates are from harmonic transition-state theory with quantum modes and no thermal expansion, times Skodje and Truhlar's tunnelling factor for a parabolic barrier. A prefactor is one saddle's rate divided by exp(−barrier/kT), so it includes the zero-point energy, which the barrier leaves out. Every method's rate has r²SCAN's prefactor, in which any other mode within 15 cm⁻¹ of zero counts as 15. The modes are the whole cell's, at the lower cutoff. Structures and charges are r²SCAN's. In, Ga and Zn count as bonded to O within 2.65, 2.35 and 2.5 Å, and to H within 2.45, 2.2 and 2.25. A bond to O is broken or made if it passes that by 0.15 Å on both sides. Coordinates are in Å from the O, the vacant site, the H or the middle of two H.", "film's_making": "The film is modelled by 8 cubic, periodic and stoichiometric cells of 180 atoms, with no surface and no hydrogen of their own. A learned potential cooled each from a melt, at 10 K/ps from 1,900 to 700 K, at no pressure. r²SCAN relaxed the cells to zero pressure, though a cube keeps a shear stress of about 1 GPa, and aged them: it put a vacancy (neutral, and +2) or a proton at each O, or a hydride beside each metal atom, relaxed, undid that and relaxed again, and kept any form that was over 0.04 eV lower with no O–O or metal–metal bond. A wider search can still find lower ones. A sputtered or ALD film isn't made so, and its structure may differ.", "known_errors": "At 34 sites r²SCAN's search was repeated with twice the effort and another seed. Of their 50 lowest barriers, 37 stayed within 0.05 eV. The rest moved by a median of 24%, and three several-fold, mostly as the defect began in another form. At the full cutoff and with opposite finite differences, 12 hops' r²SCAN prefactors moved by 0.08 of a decade (root mean square; 20%), but the harmonic approximation itself wasn't tested. Converged again in cells eight times as large, in r²SCAN at the lower cutoff, 61 barriers moved by 0.10 eV (root mean square; 12% of their mean), and most where the defect rearranges the film widely. Nine more had saddles whose filled level lay over r²SCAN's conduction edge or within 0.3 eV of it, and at least four of those ionised. Even with their electrons kept at the defect, the nine fell by 25% on average (17% in HSE06 at those structures), and two by over 75%. At the same structures, 31 r²SCAN barriers differed in VASP by 0.05 eV (root mean square; 6%). Against the RPA at the same structures, 36 barriers of defects with H were on average 12% lower in r²SCAN, and 7 to 8% in HSE06 and DD-PBE0, while HISS's scattered by 12%. For 24 of bare vacancies, the root mean square difference was 5% in HSE06 and DD-PBE0, 10% in r²SCAN and 14% in HISS. ", "lab_check": "We found no measurement of single hops in a film, or of H⁻'s, so only H⁺'s long-range diffusion was tested. For H⁺ in crystalline In₂O₃, HSE06's diffusivity at 450 °C was 6 times the measured one, within our bar of 30 times, but its activation energy was 44% (0.21 eV) too high, which misses our bar of 25%. In amorphous InGaZnO₄, HSE06's diffusivity (a geometric mean of eight cells) was off from four measured ones by a factor of 12 (from the logarithms' root mean square), within the bar of 30, being about 12 times too low at 100 °C and 19 times too high at 400. Its activation energy was 54% (0.44 eV) over the slope through those four, which misses the bar of 25%, and the other methods' were 46 to 68% over. The search was widened after the first comparison, in which HSE06 had a factor of 14 and 61%. The four are from one study, by way of a later paper's figure, of films rich in H whose ratio we took to be 1:1:1, and don't lie on one line: deuterium's slope up to 200 °C is 0.89 eV, and H's from 300 °C is 1.29. In crystalline ZnO, where we set no bar as measured slopes disagree, HSE06's diffusivity at 300 °C was about 85 times two measured ones, which traps may lower. Models of films' anneals and transistors' drift that were built on like calculations have missed their tests against measurements.", "cell": {"atoms": "In54 Ga18 O108", "side_Å": 13.21, "film's_density_g/cm³": 6.51}, "site": "cell 5, site 76, an O that was chosen at random, apart from its cell's others", "charges": [{"charge": "+1", "start": {"hydrogen_is": "a hydroxyl", "hydrogen": [{"nearest_O_Å": 0.974, "next_O_Å": 1.92, "between_those_O_Å": 2.62, "nearest_O's_metals": "In at 2.13 Å (6 O), Ga at 2.20 Å (5 O), In at 2.25 Å (6 O)", "Bader_charge_e": 0.58}]}, "search": "14 relaxations at neighbouring places, 31 NEBs and 52 saddles", "hops": [{"hop": "the proton moves to another O", "saddles_on_the_way": 2, "H_moves_Å": [1.36], "film's_change": {"furthest_move": "Ga by 0.20 Å"}, "saddle": {"its_unstable_mode_moves_most": "H", "hydrogen": [{"nearest_O_Å": 1.071, "next_O_Å": 1.44, "between_those_O_Å": 2.44, "nearest_O's_metals": "Ga at 1.92 Å (4 O), Ga at 1.97 Å (4 O), In at 2.32 Å (6 O)", "Bader_charge_e": 0.62}], "atoms_within_3.5_Å_of_the_moving_H_xyz": "H 0.00 0.00 0.00; O -0.40 0.99 0.09; O 0.11 -1.27 -0.67; Ga -0.35 0.97 -1.83; O -0.08 -0.54 2.42; In -1.97 0.05 1.52; In 0.94 -2.16 1.37; O 2.54 -1.00 0.38; O 1.43 1.08 -2.12; Ga 0.19 2.60 1.06; O -2.61 -1.11 -0.12; In 1.92 -1.43 -1.72; In -1.51 -2.71 -0.98; O 1.93 2.59 0.57; O -1.16 0.03 -3.14; In 3.17 0.90 0.97", "imaginary_wavenumber_cm⁻¹": 296}, "end": {"hydrogen_is": "a hydroxyl", "hydrogen": [{"nearest_O_Å": 0.973, "next_O_Å": 2.21, "between_those_O_Å": 2.6, "nearest_O's_metals": "Ga at 1.94 Å (4 O), Ga at 2.02 Å (5 O), In at 2.32 Å (6 O)", "Bader_charge_e": 0.59}]}, "end_over_the_start_eV": {"r²SCAN": 0.13, "HSE06": 0.17, "DD-PBE0": 0.18, "HISS": 0.22, "HSE06, relaxed": 0.17}, "barrier_eV": {"r²SCAN": 0.44, "HSE06": 0.48, "DD-PBE0": 0.48, "HISS": 0.54, "HSE06, relaxed": 0.47}, "barrier's_range_across_methods": {"eV": 0.1, "percent_of_their_mean": 21}, "zero-point_change_eV": -0.09, "rates": {"100 °C": {"prefactor_THz": 110.0, "log10_of_the_rate_per_second": {"r²SCAN": 8.1, "HSE06": 7.6, "DD-PBE0": 7.6, "HISS": 6.7, "HSE06, relaxed": 7.7}, "range_in_decades": 1.4, "H's_rate_over_D's": 2.3}, "250 °C": {"prefactor_THz": 56.0, "log10_of_the_rate_per_second": {"r²SCAN": 9.5, "HSE06": 9.2, "DD-PBE0": 9.1, "HISS": 8.5, "HSE06, relaxed": 9.2}, "range_in_decades": 1.0, "H's_rate_over_D's": 1.9}, "400 °C": {"prefactor_THz": 38.0, "log10_of_the_rate_per_second": {"r²SCAN": 10.2, "HSE06": 10.0, "DD-PBE0": 10.0, "HISS": 9.5, "HSE06, relaxed": 10.1}, "range_in_decades": 0.8, "H's_rate_over_D's": 1.7}}}, {"hop": "the proton moves to another O", "saddles_on_the_way": 1, "H_moves_Å": [1.29], "film's_change": {"furthest_move": "O by 0.54 Å", "move_over_0.5_Å": "1 O", "bonds_broken": "1 In–O"}, "saddle": {"its_unstable_mode_moves_most": "H", "hydrogen": [{"nearest_O_Å": 1.193, "next_O_Å": 1.25, "between_those_O_Å": 2.38, "nearest_O's_metals": "In at 2.15 Å (5 O), In at 2.20 Å (5 O), In at 2.36 Å (5 O)", "Bader_charge_e": 0.6}], "atoms_within_3.5_Å_of_the_moving_H_xyz": "H 0.00 0.00 0.00; O 1.08 -0.07 0.49; O -0.87 -0.31 -0.85; In 0.98 -0.82 -1.75; In 0.03 -1.43 1.87; Ga -1.31 1.57 -1.44; O -1.54 1.99 0.38; O 0.42 1.99 -1.92; O -1.05 0.22 2.70; In 2.10 1.70 1.16; O -0.90 -2.84 0.49; In -2.47 -1.88 -0.79; O 1.96 -2.46 -0.98; In -2.86 0.89 1.69", "imaginary_wavenumber_cm⁻¹": 999}, "end": {"hydrogen_is": "a hydroxyl", "hydrogen": [{"nearest_O_Å": 0.986, "next_O_Å": 2.04, "between_those_O_Å": 3.02, "nearest_O's_metals": "In at 2.18 Å (5 O), In at 2.27 Å (5 O), In at 2.35 Å (5 O)", "Bader_charge_e": 0.61}]}, "end_over_the_start_eV": {"r²SCAN": 0.34, "HSE06": 0.38, "DD-PBE0": 0.38, "HISS": 0.47, "HSE06, relaxed": 0.37}, "barrier_eV": {"r²SCAN": 0.59, "HSE06": 0.62, "DD-PBE0": 0.63, "HISS": 0.73, "HSE06, relaxed": 0.62}, "barrier's_range_across_methods": {"eV": 0.13, "percent_of_their_mean": 21}, "zero-point_change_eV": -0.13, "rates": {"100 °C": {"prefactor_THz": 760.0, "log10_of_the_rate_per_second": {"r²SCAN": 6.9, "HSE06": 6.5, "DD-PBE0": 6.4, "HISS": 5.1, "HSE06, relaxed": 6.6}, "range_in_decades": 1.8, "H's_rate_over_D's": 4.8}, "250 °C": {"prefactor_THz": 210.0, "log10_of_the_rate_per_second": {"r²SCAN": 8.6, "HSE06": 8.4, "DD-PBE0": 8.3, "HISS": 7.3, "HSE06, relaxed": 8.4}, "range_in_decades": 1.3, "H's_rate_over_D's": 3.1}, "400 °C": {"prefactor_THz": 110.0, "log10_of_the_rate_per_second": {"r²SCAN": 9.6, "HSE06": 9.4, "DD-PBE0": 9.3, "HISS": 8.6, "HSE06, relaxed": 9.4}, "range_in_decades": 1.0, "H's_rate_over_D's": 2.4}}}, {"hop": "the proton moves to another O", "saddles_on_the_way": 3, "H_moves_Å": [3.67], "film's_change": {"furthest_move": "Ga by 0.29 Å"}, "saddle": {"its_unstable_mode_moves_most": "H", "hydrogen": [{"nearest_O_Å": 1.138, "next_O_Å": 1.29, "between_those_O_Å": 2.36, "nearest_O's_metals": "Ga at 1.85 Å (4 O), Ga at 1.98 Å (5 O), In at 2.46 Å (6 O)", "Bader_charge_e": 0.59}], "atoms_within_3.5_Å_of_the_moving_H_xyz": "H 0.00 0.00 0.00; O -0.25 0.73 -0.84; O 0.66 -0.35 1.05; Ga 0.53 1.77 0.66; Ga 0.37 -0.42 -2.14; In -0.82 -1.93 1.29; O -2.14 -1.18 -0.36; O 1.60 -1.57 -1.27; In 2.66 -0.66 0.45; O -1.91 -0.31 2.15; O 2.24 2.00 0.13; Ga -2.95 0.11 0.67; O 0.27 2.05 2.44; O -0.44 3.26 0.00; O -0.90 -1.39 -3.04; In -1.80 2.47 -1.62; O -2.97 1.79 0.02", "imaginary_wavenumber_cm⁻¹": 679}, "end": {"hydrogen_is": "a hydroxyl", "hydrogen": [{"nearest_O_Å": 1.012, "next_O_Å": 1.52, "between_those_O_Å": 2.52, "nearest_O's_metals": "Ga at 1.92 Å (4 O), In at 2.16 Å (7 O), In at 2.54 Å (6 O)", "Bader_charge_e": 0.62}]}, "end_over_the_start_eV": {"r²SCAN": -0.41, "HSE06": -0.37, "DD-PBE0": -0.37, "HISS": -0.3, "HSE06, relaxed": -0.38}, "barrier_eV": {"r²SCAN": 0.6, "HSE06": 0.61, "DD-PBE0": 0.62, "HISS": 0.68, "HSE06, relaxed": 0.6}, "barrier's_range_across_methods": {"eV": 0.08, "percent_of_their_mean": 13}, "zero-point_change_eV": -0.11, "rates": {"100 °C": {"prefactor_THz": 360.0, "log10_of_the_rate_per_second": {"r²SCAN": 6.4, "HSE06": 6.3, "DD-PBE0": 6.2, "HISS": 5.4, "HSE06, relaxed": 6.4}, "range_in_decades": 1.1, "H's_rate_over_D's": 3.6}, "250 °C": {"prefactor_THz": 130.0, "log10_of_the_rate_per_second": {"r²SCAN": 8.3, "HSE06": 8.2, "DD-PBE0": 8.1, "HISS": 7.5, "HSE06, relaxed": 8.3}, "range_in_decades": 0.8, "H's_rate_over_D's": 2.6}, "400 °C": {"prefactor_THz": 75.0, "log10_of_the_rate_per_second": {"r²SCAN": 9.4, "HSE06": 9.3, "DD-PBE0": 9.2, "HISS": 8.8, "HSE06, relaxed": 9.4}, "range_in_decades": 0.6, "H's_rate_over_D's": 2.1}}}]}, {"charge": "−1", "start": {"hydrogen_is": "H on metal", "hydrogen": [{"nearest_O_Å": 2.337, "its_metals": "Ga at 1.60 Å (4 O)", "Bader_charge_e": -0.44}]}, "search": "64 relaxations at neighbouring places, 12 NEBs and 16 saddles", "ionising": "It can give electrons to the conduction band, as it becomes a hydroxyl. In r²SCAN the lowest such way found has its top 0.80 eV over the start. That is only an upper bound, and has no rate, since the band lies well over its true edge at this k-point.", "hops": [{"hop": "H moves among the metals", "found_by": "the search from cell 5, site 174, which reached this same start", "saddles_on_the_way": 1, "H_moves_Å": [1.94], "film's_change": {"furthest_move": "Ga by 0.51 Å", "move_over_0.5_Å": "1 Ga"}, "saddle": {"its_unstable_mode_moves_most": "H", "hydrogen": [{"nearest_O_Å": 2.33, "its_metals": "Ga at 1.89 Å (5 O), Ga at 2.11 Å (4 O)", "Bader_charge_e": -0.49}], "atoms_within_3.5_Å_of_the_moving_H_xyz": "H 0.00 0.00 0.00; Ga -0.80 -1.64 0.47; Ga 1.87 -0.20 0.95; O 0.54 -1.13 1.97; O 0.55 -2.30 -0.69; O -1.64 1.92 -0.11; Ga -0.24 2.53 0.94; O 2.61 -0.07 -0.71; O -2.14 -0.83 1.55; In 1.60 -0.96 -2.26; O 0.20 1.64 2.51; O -2.07 -2.43 -0.86; In -3.09 0.95 1.03; O 1.04 3.26 -0.15; In -0.79 -0.06 3.34; O 0.52 0.41 -3.41; O 2.76 1.23 1.73", "imaginary_wavenumber_cm⁻¹": 354}, "end": {"hydrogen_is": "H on metal", "hydrogen": [{"nearest_O_Å": 2.419, "its_metals": "Ga at 1.67 Å (4 O), Ga at 1.78 Å (4 O)", "Bader_charge_e": -0.47}]}, "end_over_the_start_eV": {"r²SCAN": -0.43, "HSE06": -0.37, "DD-PBE0": -0.36, "HISS": -0.29, "HSE06, relaxed": -0.36}, "barrier_eV": {"r²SCAN": 0.35, "HSE06": 0.39, "DD-PBE0": 0.4, "HISS": 0.55, "HSE06, relaxed": 0.39}, "barrier's_range_across_methods": {"eV": 0.2, "percent_of_their_mean": 47}, "zero-point_change_eV": -0.08, "rates": {"100 °C": {"prefactor_THz": 52.0, "log10_of_the_rate_per_second": {"r²SCAN": 9.0, "HSE06": 8.4, "DD-PBE0": 8.3, "HISS": 6.3, "HSE06, relaxed": 8.5}, "range_in_decades": 2.6, "H's_rate_over_D's": 1.7}, "250 °C": {"prefactor_THz": 31.0, "log10_of_the_rate_per_second": {"r²SCAN": 10.1, "HSE06": 9.7, "DD-PBE0": 9.6, "HISS": 8.2, "HSE06, relaxed": 9.7}, "range_in_decades": 1.9, "H's_rate_over_D's": 1.5}, "400 °C": {"prefactor_THz": 24.0, "log10_of_the_rate_per_second": {"r²SCAN": 10.8, "HSE06": 10.4, "DD-PBE0": 10.4, "HISS": 9.3, "HSE06, relaxed": 10.5}, "range_in_decades": 1.5, "H's_rate_over_D's": 1.4}}}, {"hop": "H moves among the metals", "found_by": "the search from cell 5, site 174, which reached this same start", "saddles_on_the_way": 2, "H_moves_Å": [3.78], "film's_change": {"furthest_move": "In by 0.73 Å", "move_over_0.5_Å": "1 In and 1 O", "bonds_broken": "1 In–O"}, "saddle": {"its_unstable_mode_moves_most": "H", "hydrogen": [{"nearest_O_Å": 2.48, "its_metals": "In at 1.92 Å (4 O), In at 2.41 Å (4 O)", "Bader_charge_e": -0.42}], "atoms_within_3.5_Å_of_the_moving_H_xyz": "H 0.00 0.00 0.00; In 0.60 -1.73 -0.59; In -0.08 2.38 -0.36; O -0.06 -0.81 -2.34; O -2.02 0.67 1.42; O 2.07 -1.37 0.83; O 0.67 2.04 1.55; Ga -0.71 1.33 2.53; O -1.87 2.16 -1.36; In 1.09 0.62 -3.07; Ga 1.64 -1.46 2.57; O 0.93 2.47 -2.14", "imaginary_wavenumber_cm⁻¹": 249}, "end": {"hydrogen_is": "H on metal", "hydrogen": [{"nearest_O_Å": 2.479, "its_metals": "In at 1.84 Å (4 O), In at 2.11 Å (5 O)", "Bader_charge_e": -0.42}]}, "end_over_the_start_eV": {"r²SCAN": 0.01, "HSE06": 0.04, "DD-PBE0": 0.04, "HISS": 0.09, "HSE06, relaxed": 0.05}, "barrier_eV": {"r²SCAN": 0.87, "HSE06": 0.86, "DD-PBE0": 0.87, "HISS": 0.92, "HSE06, relaxed": 0.86}, "barrier's_range_across_methods": {"eV": 0.06, "percent_of_their_mean": 7}, "zero-point_change_eV": -0.05, "rates": {"100 °C": {"prefactor_THz": 17.0, "log10_of_the_rate_per_second": {"r²SCAN": 1.4, "HSE06": 1.6, "DD-PBE0": 1.5, "HISS": 0.8, "HSE06, relaxed": 1.6}, "range_in_decades": 0.8, "H's_rate_over_D's": 1.9}, "250 °C": {"prefactor_THz": 12.0, "log10_of_the_rate_per_second": {"r²SCAN": 4.7, "HSE06": 4.8, "DD-PBE0": 4.7, "HISS": 4.2, "HSE06, relaxed": 4.8}, "range_in_decades": 0.6, "H's_rate_over_D's": 1.6}, "400 °C": {"prefactor_THz": 10.0, "log10_of_the_rate_per_second": {"r²SCAN": 6.5, "HSE06": 6.6, "DD-PBE0": 6.5, "HISS": 6.1, "HSE06, relaxed": 6.6}, "range_in_decades": 0.4, "H's_rate_over_D's": 1.5}}}]}], "note_on_the_runs": "A run of rough relaxations has up to four, with the time of all and the steps of the longest.", "run_times": ["rough r²SCAN relaxations of a search, in our DFT code, 22 runs (181 atoms): 125 to 593 s each on 8 vCPUs (AMD EPYC).", "rough r²SCAN bands, with their saddles and descents, in our DFT code, 57 runs (181 atoms): 175 to 3,117 s each on 8 vCPUs (AMD EPYC, Intel Xeon).", "r²SCAN saddle search and single point, in our DFT code, 7 runs (181 atoms): 234 to 699 s each on 8 vCPUs (AMD EPYC).", "single points in HSE06, DD-PBE0, HISS, with the search for lower states, in our DFT code, 10 runs (181 atoms): 38 to 45 s each on one H200.", "HSE06 saddle search and single point, in our DFT code, 5 runs (181 atoms): 28 to 33 s each on one H200.", "r²SCAN relaxation and single point, in our DFT code, 5 runs (181 atoms): 170 to 252 s each on 8 vCPUs (AMD EPYC).", "HSE06 relaxation and single point, in our DFT code, 5 runs (181 atoms): 21 to 35 s each on one H200.", "the whole cell's rough r²SCAN force constants, by finite differences, in our DFT code, 7 runs (181 atoms): 173 to 204 s each on one H200.", "rough r²SCAN relaxations of a search, in our DFT code, 6 runs (181 atoms): 163 to 1,525 s each on 4 vCPUs (AMD EPYC, Intel Xeon)."]}